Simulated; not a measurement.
{"formula": "YAgTeS", "space_group": "R-3m", "property": "orbital make-up of the electronic states", "method": {"name": "r²SCAN+rVV10, with Löwdin's projections of the states", "program": "our DFT code", "known_error": "In our tests on 61 crystals, our DFT code and VASP agreed within 0.05 eV on a centre and 1 point on a share nine times in ten, but another choice of orbitals often changes a share by 10 to 60% of itself, and typically moves a centre by 0.1 eV, or by 0.3 for an early metal's d and 0.7 for a metal's p."}, "notes": ["Our DFT code projects the states on free atoms' orbitals, made orthogonal by Löwdin's method, and our own script averages over energy, so counts and shares are approximate.", "A shell's centre is the mean energy of the middle 80% of its filled states, over all its element's atoms, and its marks are the means around their 10% and 90% points. Its count includes its share of the bonds, so a formally empty shell has one too.", "Energies are from the valence-band top, and states are counted down to −12 eV, or −17 for Y 4d, Te 5s, Te 5p and S 3p. A shell may have gaps between its marks, so its centre is a mean and needn't be a level. Weight in a distant band can pull a mark far out, and the centre too.", "The shares of the highest filled and the lowest empty state are means over any states that are degenerate with them. Those within 0.3 eV can differ, since a flatter band nearby can outweigh that state.", "The rest of the states lies in shells that aren't named, such as most elements' outer s, or in no orbital, as between the atoms. Most metals' empty p shells aren't projected on, so their neighbours' counts and shares take in part of that weight.", "The d shell of Y is wide enough to take in part of the neighbours' states, so its weight in the filled states can be too high.", "These states are calculated without spin–orbit coupling, which would split Te 5p.", "The remaining notes are on the crystal's structure and ground state.", "r²SCAN+rVV10 puts Cu's and Ag's filled d levels too high, so such a compound's gap is typically 0.6 to 1.1 eV too narrow, and can close.", "With spin–orbit coupling a gap in r²SCAN+rVV10 is usually too narrow, so it needn't be nearer the real one than the gap without."], "values": {"filled_shells": {"Ag 4d": {"electrons_per_atom": 9.9, "centre_eV": -3.9, "lower_mark_eV": -4.8, "upper_mark_eV": -2.4}, "Y 4d": {"electrons_per_atom": 1.8, "centre_eV": null, "lower_mark_eV": null, "upper_mark_eV": -1.1}, "Te 5s": {"electrons_per_atom": 1.8, "centre_eV": -11.03, "lower_mark_eV": -11.3, "upper_mark_eV": -8.7}, "Te 5p": {"electrons_per_atom": 4.8, "centre_eV": -2.43, "lower_mark_eV": -4.8, "upper_mark_eV": -0.6}, "S 3p": {"electrons_per_atom": 4.7, "centre_eV": -2.99, "lower_mark_eV": -4.3, "upper_mark_eV": -1.4}}, "shares_within_0.3_eV_of_the_valence_band_top_percent": {"Te 5p": 66, "Ag 4d": 13, "S 3p": 12, "Y 4d": 6, "the rest": 2}, "shares_within_0.3_eV_of_the_conduction_band_bottom_percent": {"Y 4d": 74, "S 3p": 3, "Te 5p": 2, "Te 5s": 2, "Ag 4d": 1, "the rest": 18}, "shares_of_the_highest_filled_state_percent": {"Te 5p": 74, "Ag 4d": 12, "S 3p": 7, "Y 4d": 5, "the rest": 1}, "shares_of_the_lowest_empty_state_percent": {"Y 4d": 76, "Te 5s": 3, "S 3p": 2, "Ag 4d": 1, "the rest": 18}}, "structure": {"cell": {"a": 4.49, "c": 34.896}, "sites": [["Ag", "6c", 0, 0, 0.1886], ["Y", "6c", 0, 0, 0.3836], ["Te", "6c", 0, 0, 0.1076], ["S", "6c", 0, 0, 0.3039]], "relaxed_in": "r²SCAN+rVV10", "starting_structure": "a calculated one from the Alexandria database"}, "ground_state": {"method": "r²SCAN+rVV10", "program": "our DFT code", "energy_above_hull_meV_per_atom": 28, "magnetic_order": "none"}, "notes_on_the_results": {"notes": ["Part of Y 4d lies far down, among the s bands, which pull its lower mark down to −11.3 eV, and can pull its centre too, which comes out at −3.76 eV, so neither is given as a value."]}, "run_times": {"this_property": ["Our DFT code, r²SCAN+rVV10 single point with density of states (8 atoms, 7×7×7 k-mesh, 14×14×14 k-mesh for the density of states): 23 s on 16 vCPUs (AMD EPYC)."]}}